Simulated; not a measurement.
{"formula": "Sc2Fe3Si5", "space_group": "Ibam", "property": "relaxed structure and formation energy", "method": {"name": "r²SCAN", "program": "dft", "known_error": "On magnetic metals in our tests, it missed measured formation enthalpies by 0.08 eV per atom and volumes by 2% on average. Its competing phases and elements may have used any of our builds. Put on one zero, their energies agreed within 0.13 meV per atom in nine of ten, but about one magnetic run in fifty ended in another state."}, "notes": ["A learned potential took the relaxation's first steps, and DFT finished it. No distortion of lower symmetry was looked for, except any that an order of spins or orbitals brings, so the crystal may be unstable against one.", "The hull is built from a list of measured and predicted phases of these elements, in the same method. Most of those were relaxed by a learned potential and then loosely by DFT, which in a few left the potential's cell as it was.", "In our tests the cohesive energies of 22 transition metals missed by 0.4 eV per atom on average, and a compound carries its elements' errors in proportion.", "A label such as Fe1 counts that element's sites, in the structure's order.", "The formation energy is relative to hcp Sc (ferromagnetic in r²SCAN, unlike the real metal; the moments lower that metal by about 40 meV per Sc atom), ferromagnetic bcc Fe and diamond Si.", "r²SCAN puts the magnetic metals Cr, Fe and Co too low in energy beside many of their compounds, so one that has been made can seem unstable, most of all where that element is among its competing phases. In our tests, the formation energies of CoSb, Co₂P, Zr₂Co, HfCo₂, FeGe, FeSi and Cr₃Si lay about 0.1 to 0.2 eV per atom above measured ones, but those of Pt's alloys with Cr or Fe (CrPt₃, FePt, FePt₃ and Fe₃Pt) lay about as far below.", "r²SCAN can give a metal moments that are too large, or that the real one lacks, and can choose the wrong order."], "caution": "Some of these results are doubtful; see the notes after them.", "values": {"formation_energy_eV_per_atom": -0.532, "energy_above_hull_meV_per_atom": 17, "cohesive_energy_eV_per_atom": 5.07, "band_gap_eV": 0.0, "states_at_fermi_level_per_eV_per_atom": 0.27, "unenhanced_sommerfeld_coefficient_mJ_per_K2_per_mol_of_atoms": 0.64, "density_g_per_cm3": 4.81, "volume_Å3_per_atom": 13.74, "magnetic_order": "antiferromagnetic", "kind_of_order_is_decided_in_this_method": false, "net_moment_μB_per_formula_unit": 0.0, "dimensions_of_bonding": 3, "is_polar": false, "nearest_neighbours_Å": {"Fe–Si": 2.21, "Sc–Si": 2.75}, "neighbours": {"Sc": "10 Si at 2.75 to 3.09 Å, 6 Fe at 2.85 to 3.26 Å and 2 Sc at 3.59 Å", "Fe1": "6 Si (4 at 2.38 and 2 at 2.44 Å), 2 Fe at 2.57 Å and 4 Sc at 3.26 Å", "Fe2": "5 Si (1 at 2.21, 2 at 2.27 and 2 at 2.28 Å), 4 Sc (1 at 2.85, 2 at 2.89 and 1 at 2.99 Å) and 2 Fe at 2.99 Å", "Si1": "4 Fe at 2.28 Å, 2 Si at 2.57 Å and 4 Sc at 2.98 Å", "Si2": "3 Fe (2 at 2.27 and 1 at 2.44 Å), 4 Si (2 at 2.48 and 2 at 2.57 Å) and 4 Sc (2 at 2.89 and 2 at 3.00 Å)", "Si3": "3 Fe (1 at 2.21 and 2 at 2.38 Å), 2 Si at 2.48 Å and 4 Sc (2 at 2.75, 1 at 2.92 and 1 at 3.09 Å)"}, "lowest_mixture_of_other_formulas": [{"formula": "ScFe2Si2", "space_group": "Pbcm", "share_of_atoms": 0.5, "formation_energy_eV_per_atom": -0.567, "structure_is_from": "the Materials Project"}, {"formula": "FeSi2", "space_group": "Cmce", "share_of_atoms": 0.3, "formation_energy_eV_per_atom": -0.284, "structure_is_from": "the Materials Project"}, {"formula": "ScSi", "space_group": "Cmcm", "share_of_atoms": 0.2, "formation_energy_eV_per_atom": -0.87, "structure_is_from": "the Materials Project"}], "energy_above_that_mixture_meV_per_atom": 11}, "measured": ["Measured on Fe3Sc2Si5 (P4/mnc): band gap 0 eV (a metal, no gap).", "Measured on Sc2Fe3Si5 (P4/mnc): density 4.82 g/cm³."], "structure": {"cell": {"a": 9.121, "b": 11.726, "c": 5.138}, "sites": [["Sc", "8j", 0.2289, 0.3558, 0], ["Fe", "4a", 0, 0, 0.25], ["Fe", "8j", 0.0841, 0.6463, 0], ["Si", "4b", 0.5, 0, 0.25], ["Si", "8g", 0, 0.2082, 0.25], ["Si", "8j", 0.1824, 0.0952, 0]], "relaxed_in": "r²SCAN", "before_relaxation": {"source": "a calculated one from the Open Quantum Materials Database", "space_group": "Ibam", "cell": {"a": 9.059, "b": 11.579, "c": 5.221}, "sites": [["Sc", "8j", 0.2298, 0.3561, 0], ["Fe", "4a", 0, 0, 0.25], ["Fe", "8j", 0.0869, 0.6476, 0], ["Si", "4b", 0.5, 0, 0.25], ["Si", "8g", 0, 0.2059, 0.25], ["Si", "8j", 0.1786, 0.0879, 0]]}}, "notes_on_the_results": {"notes": ["The states at the Fermi level are averaged over about 0.1 eV. Its bands overlap so little that this average may be what gives it most of them, so they and the Sommerfeld coefficient are only rough.", "The crystal lies 17 meV per atom above another structure of this formula, one from the Materials Project in space group P4/mnc. That structure has a formation energy of −0.549 eV per atom and 13.3 Å³ per atom, and is listed with 40 atoms in its primitive cell. On its own mesh of k-points, that structure's gap is zero in r²SCAN. The Materials Project or the COD lists a sample in that space group.", "The relaxed crystal is itself among the listed phases, one built by analogy with a form of Sc₂Co₃Si₅.", "The magnetic order is undecided, since the lowest states are too close to rank with confidence.", "In its magnetic order, a distortion shifts atoms by up to 0.02 Å, which is averaged out in the structure that is given.", "It has no gap, as the valence and conduction bands overlap, by at least 0.07 eV."]}, "run_times": {"relaxation_and_ground_state": ["The learned potential PET-OMat, first guess at the structure, which DFT may not use (20 atoms): 11 s on 4 vCPUs (AMD EPYC).", "r²SCAN single point, 2 runs (20 atoms, 45 k-points, spin-polarised): 12 to 20 s each on 4 vCPUs (AMD EPYC).", "r²SCAN single point, 33 runs: from 6 s (20 atoms, 192 k-points, light settings) to 4.8 min (40 atoms, 96 k-points, spin-polarised, light settings) on 16 vCPUs, summing to 33 min.", "r²SCAN relaxation, 14 runs: from 21 s (20 atoms, 144 k-points, 8 steps) to 3.3 min (20 atoms, 147 k-points, spin-polarised, 5 steps) on 16 vCPUs, summing to 22 min.", "r²SCAN single point with band energies, 3 runs (80 atoms, 160 k-points, spin-polarised): from 5.3 min (bands at 30 k-points) to 10 min (bands at 53 k-points) on 16 vCPUs, summing to 26 min.", "Together these used 22 vCPU-hours."]}}